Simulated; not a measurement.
{"material": "Fm-3m Pt(111) on P6₃/mcm Ti₅Si₃(0001)", "family": "joints between two conductors", "design": {"substrate": "Ti5Si3", "film": "Pt", "fit": 1}, "method": "One abrupt interface between two stoichiometric slabs in vacuum, at 0 K, with the film strained to the substrate. Indices are on the axes of each space group's standard setting. Each crystal was relaxed beforehand in r²SCAN+rVV10 in VASP. The learned potential PET-MAD ranked its faces and endings, and with D3 chose the arrangement, and but for magnetic metals and some other magnets set the film's thinning and inner displacements and each slab's far face, which DFT holds as they are. r²SCAN+rVV10 in our DFT code (PAW, 480 eV, dipole correction) relaxed up to 6 Å on each side of the interface, and the same atoms of each slab alone, for up to three pairs of endings. The values are those of the pair with the highest work of separation less the cost of its two cuts, which is the potential's less what the bare slabs gain in DFT.", "check_against_measurements": {"summary": "The works were compared with published values for 30 pairs. The 6 pairs of solid elements, whose values rest on estimated surface energies, were 0.27 J/m² off (root mean square), but the 24 of a metal on a carbide, nitride or boride, mostly measured as liquid drops and then raised by 28% (the median by which the solid metals' calculated surface energies exceed their liquids' measured surface tensions), were 1.3 J/m² too high on average, and their differences hardly beat predicting none (1.15 against 1.26 J/m²). The work functions of 41 faces, nearly all of elements, were 0.31 eV off, and 0.11 eV too low on average. Works between other compounds, and the distance, are unchecked. About a fifth of the library was added after this comparison: most of its magnets, ordered alloys and semimetals, every crystal of over 24 atoms, and those with Pr, Nd or a noble gas.", "properties": {"work of separation": {"bar": "missed, with an error in a change of 1.18 J/m², against a bar of 0.45 and 1.44 for predicting no change", "least_change_taken_as_resolved": "1.45 J/m²"}, "contact potential": {"bar": "missed, with an error in a change of 0.41 eV, against a bar of 0.30 and 0.82 for predicting no change", "least_change_taken_as_resolved": "0.45 eV"}}}, "warnings": ["Nothing tests how far the two crystals would react in time, or whether this interface could be grown. Other faces, endings or oxygen contents can give very different values."], "caution": "Some of these results are doubtful; see the notes after them.", "substrate": {"formula": "Ti5Si3", "space_group": "P6_3/mcm", "lattice_lengths_A": [7.44, 7.44, 5.104], "face": "(0001)", "cells_in_the_ending": 1, "outer_planes_before_relaxing": "Ti, Ti₃Si₃ at 1.3 Å, Ti₂ at 2.6 Å (the cut goes through a plane of Ti₂, and leaves it partly filled, with Ti)", "on_the_relaxed_bare_face": "each element's outermost atom lies at a depth of 0.0 Å for Ti and 1.1 Å for Si", "bare_work_function_eV": 3.25}, "film": {"formula": "Pt", "space_group": "Fm-3m", "lattice_lengths_A": [3.935, 3.935, 3.935], "face": "(111)", "cells_in_the_ending": 1, "outer_planes_before_relaxing": "Pt, Pt at 2.3 Å", "note": "The lattice lengths are the unstrained crystal's, and the bare levels the strained film's.", "bare_work_function_eV": 5.83}, "fit": "7 cells of Pt(111) on 1 of Ti₅Si₃(0001), with [12-3] along [11-20], in 47.9 Å² and 82 atoms; the film is strained by +1.1% and +1.1% in the plane and −1.2% along its normal", "values": {"work_of_separation_J_per_m2": 5.68, "shortest_distance_across_A": 2.42, "contact_potential_eV": 2.57}, "standard_errors": {"work_of_separation_J_per_m2": 0.07, "contact_potential_eV": 0.17}, "definitions": {"work_of_separation_J_per_m2": "The energy to part the interface into two relaxed slabs, with the film still strained.", "shortest_distance_across_A": "The shortest distance between an atom of the substrate and one of the film.", "contact_potential_eV": "The film's work function less the substrate's, on the bare faces that join.", "standard_errors": "Rough allowances for tied endings, a field in a slab, charge in r²SCAN's bands or a semimetal's gap on the k-mesh. They aren't statistical, and leave out the method's own error."}, "search": ["the learned potential PET-MAD, with D3's dispersion, relaxed 64 placings of 3 pairs of endings, and has a work of separation of 5.90 J/m² for this one", "Ti₅Si₃ ends, before relaxing and in one cell of its face, in Ti, Ti₃Si₃ at 1.3 Å, Ti₂ at 2.6 Å (the cut goes through a plane of Ti₂, and leaves it partly filled, with Ti)"], "other_endings": ["in the same DFT with Ti₅Si₃ ending in Ti₂, Ti₃Si₃ at 1.3 Å, Ti₂ at 2.6 Å, which ranks 0.10 J/m² behind: contact potential +2.91 eV and work of separation 5.54 J/m², with a bare work function of 2.91 eV for Ti₅Si₃ and Pt–Si nearest across (its joined cell's furthest atom, of Pt, moved 1.02 Å)", "in the same DFT with Ti₅Si₃ ending in Ti₃Si₃, Ti₂ at 1.3 Å, Ti₃Si₃ at 2.6 Å, which ranks 0.63 J/m² behind: contact potential +1.41 eV and work of separation 4.99 J/m², with a bare work function of 4.41 eV for Ti₅Si₃ and Pt–Si nearest across (its joined cell's furthest atom, of Pt, moved 0.77 Å)", "another pair of endings ties with the first, in this ranking or in the potential's alone, so its values could have come first"], "bonding": "shortest distance across 2.42 Å (Pt–Ti, the film's atom first); contacts within 1.17 times their covalent radii and 0.7 Å of both atoms' shortest: Pt–Ti 41.7 per nm² at 2.42–3.03 Å, Pt–Si 18.8 per nm² at 2.42–2.85 Å", "structure": {"cell_A": [[7.44, 0.0, 0.0], [-3.72, 6.443, 0.0], [0.0, 0.0, 38.4]], "symbols": "Ti Ti Ti Ti Si Si Si Ti Ti Ti Ti Ti Si Si Si Ti Ti Ti Ti Ti Si Si Si Ti Ti Ti Ti Ti Si Si Si Ti Ti Ti Ti Ti Si Si Si Ti Pt Pt Pt Pt Pt Pt Pt Pt Pt Pt Pt Pt Pt Pt Pt Pt Pt Pt Pt Pt Pt Pt Pt Pt Pt Pt Pt Pt Pt Pt Pt Pt Pt Pt Pt Pt Pt Pt Pt Pt Pt Pt", "substrate_atoms": 40, "positions_from_the_learned_potential_A": [[3.72, 2.15, 6.71], [4.62, 4.86, 8.09], [5.61, 0.02, 8.09], [0.93, 1.57, 8.09], [5.95, 2.53, 7.86], [2.94, 0.02, 7.86], [2.27, 3.89, 7.86], [-0.0, 4.3, 9.04], [3.72, 2.15, 9.19], [6.51, 1.6, 10.45], [1.86, 0.0, 10.45], [2.8, 4.83, 10.45], [-2.24, 3.92, 10.48], [0.8, 6.42, 10.48], [1.45, 2.54, 10.48], [3.72, 2.15, 11.73], [-0.0, 4.29, 11.73], [4.65, 4.83, 13.0], [1.86, 6.44, 13.0], [0.93, 1.61, 13.0], [-1.46, 2.53, 13.0], [-0.8, 6.44, 13.0], [2.26, 3.92, 13.0], [-0.0, 4.29, 14.25], [3.72, 2.15, 14.28], [-0.92, 1.61, 15.58], [-1.86, 6.43, 15.59], [2.78, 4.84, 15.59], [5.17, 3.9, 15.54], [4.52, 0.02, 15.53], [1.48, 2.52, 15.53], [3.72, 2.15, 16.89], [0.0, 4.3, 16.72], [4.65, 4.81, 18.1], [5.56, 0.01, 18.1], [0.95, 1.62, 18.1], [-1.47, 2.55, 18.08], [-0.77, 6.44, 18.09], [2.25, 3.89, 18.09], [3.72, 2.14, 19.58], [1.08, 5.52, 31.69], [1.61, 3.99, 29.43], [4.27, 0.61, 27.22], [1.07, 5.53, 25.0], [1.6, 4.11, 22.76], [2.9, 5.04, 20.14], [2.67, 0.92, 31.69], [-0.51, 5.83, 29.43], [2.14, 2.45, 27.22], [2.68, 0.94, 24.98], [-0.62, 5.75, 22.77], [4.35, 0.02, 20.6], [-1.58, 4.6, 31.69], [-1.05, 3.07, 29.43], [-2.11, 6.13, 27.22], [-1.59, 4.59, 25.0], [-0.93, 3.01, 22.76], [-0.0, 4.29, 19.16], [0.55, 2.76, 31.69], [1.08, 1.22, 29.43], [0.02, 4.29, 27.22], [0.56, 2.76, 25.0], [1.1, 1.18, 22.72], [1.57, 2.67, 20.59], [0.02, 0.0, 31.69], [4.27, 4.91, 29.43], [-0.52, 1.53, 27.22], [-3.71, 6.44, 24.97], [4.21, 4.92, 22.72], [-2.08, 6.43, 20.14], [3.2, 3.68, 31.69], [3.74, 2.14, 29.43], [2.67, 5.21, 27.22], [3.22, 3.66, 24.98], [3.74, 2.15, 22.48], [5.25, 3.74, 20.6], [5.33, 1.84, 31.69], [5.86, 0.3, 29.43], [4.8, 3.37, 27.22], [5.3, 1.84, 24.98], [5.89, 0.35, 22.71], [-0.81, 1.42, 20.13]], "relaxed_positions_A": [[3.72, 2.15, 6.71], [4.62, 4.86, 8.09], [5.61, 0.02, 8.09], [0.93, 1.57, 8.09], [5.95, 2.53, 7.86], [2.94, 0.02, 7.86], [2.27, 3.89, 7.86], [-0.0, 4.3, 9.04], [3.72, 2.15, 9.19], [6.51, 1.6, 10.45], [1.86, 0.0, 10.45], [2.8, 4.83, 10.45], [-2.24, 3.92, 10.48], [0.8, 6.42, 10.48], [1.45, 2.54, 10.48], [3.72, 2.15, 11.73], [-0.0, 4.29, 11.73], [4.65, 4.83, 13.0], [1.86, 6.44, 13.0], [0.93, 1.61, 13.0], [-1.46, 2.53, 13.0], [-0.8, 6.44, 13.0], [2.26, 3.92, 13.0], [-0.0, 4.29, 14.25], [3.72, 2.15, 14.29], [-0.92, 1.61, 15.59], [-1.86, 6.43, 15.59], [2.78, 4.84, 15.59], [5.16, 3.91, 15.54], [4.52, 0.02, 15.54], [1.48, 2.51, 15.54], [3.72, 2.15, 16.91], [0.0, 4.29, 16.7], [4.68, 4.8, 18.1], [5.54, -0.01, 18.09], [0.95, 1.64, 18.09], [-1.47, 2.53, 18.13], [-0.79, 6.45, 18.13], [2.26, 3.9, 18.14], [3.72, 2.14, 19.64], [1.07, 5.53, 31.7], [1.61, 3.99, 29.44], [4.26, 0.62, 27.22], [1.07, 5.54, 25.02], [1.6, 4.08, 22.8], [2.95, 5.02, 20.18], [2.67, 0.93, 31.7], [-0.52, 5.83, 29.44], [2.14, 2.46, 27.22], [2.68, 0.96, 24.98], [-0.6, 5.78, 22.8], [4.34, -0.02, 20.61], [-1.58, 4.61, 31.7], [-1.05, 3.07, 29.44], [-2.11, 6.14, 27.22], [-1.59, 4.6, 25.03], [-0.96, 3.03, 22.8], [-0.0, 4.29, 19.12], [0.54, 2.77, 31.7], [1.07, 1.23, 29.44], [0.01, 4.3, 27.22], [0.55, 2.76, 25.03], [1.08, 1.2, 22.74], [1.54, 2.7, 20.61], [0.01, 0.01, 31.7], [4.26, 4.91, 29.44], [-0.52, 1.54, 27.22], [-3.71, 6.45, 24.98], [4.24, 4.93, 22.73], [-2.09, 6.48, 20.18], [3.2, 3.69, 31.7], [3.73, 2.15, 29.44], [2.67, 5.22, 27.22], [3.22, 3.66, 24.98], [3.73, 2.15, 22.49], [5.29, 3.75, 20.62], [5.33, 1.85, 31.7], [5.86, 0.31, 29.44], [4.79, 3.38, 27.22], [5.3, 1.84, 24.98], [5.88, 0.33, 22.73], [-0.84, 1.38, 20.17]], "largest_force_eV_per_A": 0.011}, "notes_on_the_results": {"warnings": ["The joined cell has rearranged, moving an atom of Pt in Pt by 1.4 Å, and another search could end elsewhere."]}, "run_times": ["structure search with the learned potential PET-MAD and D3 (82 atoms): 201 s on 16 vCPUs (AMD EPYC).", "r²SCAN+rVV10 relaxation of a slab in our DFT code, 7 runs (40 to 82 atoms): 36 to 433 s each on 16 vCPUs (AMD EPYC, Intel Xeon).", "r²SCAN+rVV10 single point of a slab in our DFT code, 7 runs (40 to 82 atoms): 44 to 611 s each on 16 vCPUs (AMD EPYC, Intel Xeon)."]}